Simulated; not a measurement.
{"formula": "Pd8BBi2", "space_group": "C2/m", "property": "plasma frequency and Fermi velocity", "method": {"name": "r²SCAN", "program": "The DFT code and BoltzTraP2 26.3.1", "known_error": "In our tests on 28 metals, its plasma frequencies missed the measured ones by 13% in the median and were mostly too high, most of all in the magnets Fe and FeSn, at 1.7 and 2.6 times the measured."}, "notes": ["BoltzTraP2 interpolated the bands from 6946 irreducible k-points. The sums over the Fermi surface are at 300 K, without spin–orbit coupling. The plasma frequency is Drude's, unscreened. All electrons are taken to have one mean free path λ, which isn't calculated. Correlations that make electrons heavier are left out."], "values": {"plasma_frequency_eV": 4.13, "rms_fermi_velocity_1e5_m_per_s": 5.32, "resistivity_times_mean_free_path_1e-16_ohm_m2": 16.5, "lowest_plasma_frequency_eV": 3.27, "highest_plasma_frequency_eV": 5.4, "resistivity_times_mean_free_path_along_best_axis_1e-16_ohm_m2": 10.5, "resistivity_times_mean_free_path_along_worst_axis_1e-16_ohm_m2": 23.7}, "structure": {"cell": {"a": 6.086, "b": 14.43, "c": 4.848, "beta": 120.44}, "sites": [["Pd", "4g", 0, 0.2211, 0], ["Pd", "4i", 0.2266, 0, 0.2875], ["Pd", "8j", 0.2365, 0.1027, 0.7958], ["B", "2c", 0, 0, 0.5], ["Bi", "4h", 0, 0.3309, 0.5]], "relaxed_in": "r²SCAN", "starting_structure": "a calculated one from the Alexandria database"}, "ground_state": {"method": "r²SCAN", "program": "dft", "energy_above_hull_meV_per_atom": 40, "magnetic_order": "none"}, "notes_on_the_results": {"notes": ["The plasma frequency is 5.40 eV at 7° from c, 3.37 at 7° from the normal to the bc plane and 3.27 along b, with a root mean square of 4.13. On their own k-mesh, these sums have 0.38 states per eV and atom at the Fermi level.", "The resistivity times λ is 10.5 × 10⁻¹⁶ Ω m² at 6° from c, 22.2 at 6° from the normal to the bc plane and 23.7 along b, with a harmonic mean of 16.5."]}, "run_times": {"this_property": ["r²SCAN single point with band energies, 18 runs (11 atoms, 280 k-points): from 15 s (bands at 137 k-points) to 36 s (bands at 921 k-points) on 16 vCPUs (AMD EPYC), summing to 8.3 min.", "BoltzTraP2, band interpolation and Boltzmann transport, 4 runs (11 atoms, 7 bands): from 7 s (137 irreducible k-points) to 41 s (2,435 irreducible k-points) on 4 vCPUs (AMD EPYC), summing to 66 s.", "BoltzTraP2, band interpolation and Boltzmann transport (11 atoms, 7 bands, 6,946 irreducible k-points): 2.2 min on 32 vCPUs (AMD EPYC).", "Together these used 3.4 vCPU-hours."]}}